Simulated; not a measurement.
{"formula": "SrNiPaS3", "space_group": "Cmcm", "property": "relaxed structure and formation energy", "method": {"name": "r²SCAN", "program": "dft", "known_error": "On compounds of Pa to Cm in our tests, with or without rVV10, it missed over 50 measured formation enthalpies by 0.07 to 0.08 eV per atom and 147 volumes by 2.2% on average. Its competing phases and elements may have used any of our builds. Put on one zero, their energies agreed within 0.13 meV per atom in nine of ten, but about one magnetic run in fifty ended in another state."}, "notes": ["A learned potential took the relaxation's first steps, and DFT finished it. No distortion of lower symmetry was looked for, except any that an order of spins or orbitals brings, so the crystal may be unstable against one.", "The values with spin–orbit coupling rest on a further run, with no atom moved and the spins started along c. All the others leave it out. With Pa to Cm we haven't tested the coupling's effect on the formation energy against measurement, and it can differ much between functionals and between programs.", "The hull is built from a list of measured and predicted phases of these elements, in the same method. Most of those were relaxed by a learned potential and then loosely by DFT, which in a few left the potential's cell as it was.", "In our tests the cohesive energies of 22 transition metals missed by 0.4 eV per atom on average, and a compound carries its elements' errors in proportion.", "In our tests the cohesive energies of Th to Cm missed by up to 1 eV per atom.", "A label such as S1 counts that element's sites, in the structure's order.", "Our list of phases has no other structure of this formula, so none was compared.", "Few compounds of Pa have been made, so a missing competing phase is likelier than usual.", "A partly filled 5f shell has several states in r²SCAN, and a calculation can end in one that is up to 0.1 eV per atom above the lowest, with another gap and another ranking of the magnetic orders.", "The moments on protactinium are the spins alone, without the orbital moment, which opposes the spin and is usually as large or larger. The real moments on protactinium, and their order, may be quite different, or they may vanish.", "Protactinium has no stable isotope, so this crystal is radioactive.", "Its gap is called direct or indirect in the zone of the magnetic cell, which is twice as large as the crystal's primitive cell and folds its bands. r²SCAN puts the filled 5f levels of protactinium too high and the empty ones too low, so the real gap may be much wider than r²SCAN's.", "Its two gaps alone don't show whether spin–orbit coupling has inverted the bands.", "r²SCAN can choose the wrong magnetic order, or give one to a crystal that really has none."], "values": {"formation_energy_eV_per_atom": -1.773, "energy_above_hull_meV_per_atom": 30, "cohesive_energy_eV_per_atom": 5.39, "band_gap_eV": 0.26, "gap_is_direct": false, "least_direct_gap_eV": 0.28, "density_g_per_cm3": 6.15, "volume_Å3_per_atom": 21.3, "magnetic_order": "antiferromagnetic", "kind_of_order_is_decided_in_this_method": true, "net_moment_μB_per_formula_unit": 0.0, "formation_energy_with_spin_orbit_eV_per_atom": -1.773, "band_gap_with_spin_orbit_eV": 0.2, "dimensions_of_bonding": 3, "is_polar": false, "nearest_neighbours_Å": {"Ni–S": 2.28, "Pa–S": 2.72, "Sr–S": 3.0}, "neighbours": {"Sr": "8 S (2 at 3.00, 4 at 3.01 and 2 at 3.64 Å) and 3 Ni (2 at 3.52 and 1 at 3.58 Å) [1 more S at 4.23 Å]", "Ni": "4 S (2 at 2.28 and 2 at 2.30 Å) and 4 Pa at 3.22 Å [NiS₄ tetrahedron, angles 102 to 113°]", "Pa": "6 S (2 at 2.72 and 4 at 2.75 Å) and 4 Ni at 3.22 Å [PaS₆ octahedron, angles 87 to 93°]", "S1": "2 Ni at 2.30 Å (113° apart), 2 Pa at 2.72 Å and 2 Sr at 3.00 Å", "S2": "1 Ni at 2.28 Å, 2 Pa at 2.75 Å and 3 Sr (2 at 3.01 and 1 at 3.64 Å)"}, "shortest_distances_of_other_pairs_Å": {"Sr–Sr": 3.82, "Ni–Ni": 3.82, "Pa–Pa": 3.82}, "lowest_mixture_of_other_formulas": [{"formula": "SrPa2S5", "space_group": "P2_1/c", "share_of_atoms": 0.667, "formation_energy_eV_per_atom": -2.088, "structure_is_by_analogy": true}, {"formula": "SrS", "space_group": "Fm-3m", "share_of_atoms": 0.167, "formation_energy_eV_per_atom": -2.464, "structure_is_from": "the Materials Project"}, {"formula": "Ni", "share_of_atoms": 0.167}], "energy_above_that_mixture_meV_per_atom": 30}, "structure": {"cell": {"a": 3.82, "b": 13.068, "c": 10.242}, "sites": [["Sr", "4c", 0, 0.2543, 0.25], ["Ni", "4c", 0, 0.5283, 0.25], ["Pa", "4a", 0, 0, 0], ["S", "4c", 0, 0.9309, 0.25], ["S", "8f", 0, 0.3618, 0.5777]], "relaxed_in": "r²SCAN", "before_relaxation": {"source": "a calculated one from the Alexandria database", "space_group": "Cmcm", "cell": {"a": 3.844, "b": 13.092, "c": 10.221}, "sites": [["Sr", "4c", 0, 0.2533, 0.25], ["Ni", "4c", 0, 0.5267, 0.25], ["Pa", "4a", 0, 0, 0], ["S", "4c", 0, 0.9298, 0.25], ["S", "8f", 0, 0.3626, 0.5767]]}}, "notes_on_the_results": {"notes": ["Through its 8 S, Sr shares faces with 2 Sr, edges with 4 Sr, 3 Ni and 6 Pa, and corners with 4 Ni and 4 Pa. Through its 4 S, Ni shares edges with 3 Sr and 4 Pa, and corners with 4 Sr and 2 Ni (Ni–S–Ni 113°). Through its 6 S, Pa shares edges with 6 Sr, 4 Ni and 2 Pa, and corners with 4 Sr and 2 Pa (Pa–S–Pa 141°).", "The formation energy is relative to fcc Sr (ferromagnetic in r²SCAN, unlike the real metal; the moments lower that metal by about 8 meV per Sr atom), ferromagnetic fcc Ni, tetragonal Pa and orthorhombic S₈."]}, "run_times": {"relaxation_and_ground_state": ["The learned potential PET-OMat, first guess at the structure, which DFT may not use (12 atoms): 9 s on 4 vCPUs (AMD EPYC).", "r²SCAN single point, 2 runs (12 atoms): 24 s (48 k-points, spin-polarised) and 48 s (160 k-points, light settings) on 4 vCPUs (Intel Xeon).", "r²SCAN single point, 13 runs (spin-polarised): from 7 s (12 atoms, 160 k-points, light settings) to 1.7 min (48 atoms, 48 k-points, light settings) on 16 vCPUs, summing to 9.0 min.", "r²SCAN relaxation (12 atoms, 160 k-points, spin-polarised, 5 steps): 14 s on 16 vCPUs (AMD EPYC).", "r²SCAN single point with band energies, 3 runs (24 atoms, spin-polarised): from 39 s (24 k-points, bands at 8 k-points) to 92 s (216 k-points, bands at 15 k-points) on 16 vCPUs, summing to 3.2 min.", "r²SCAN+SOC single point with band energies, 2 runs (24 atoms, 24 k-points): 59 s (bands at 8 k-points) and 2.7 min (with a search for the band edges over many further k-points) on 16 vCPUs (Intel Xeon).", "Together these used 4.4 vCPU-hours."]}}